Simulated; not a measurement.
{"material": "amorphous Hf₀.₈Al₀.₂O₁.₃₈N₀.₃₅ on 4H-SiC", "family": "amorphous insulators on GaN and silicon carbide", "design": {"channel": "4H-SiC", "host": "Hf", "guest": "Al", "share": 0.2, "nitrogen": 0.2}, "what": "one periodic stack of amorphous Hf₀.₈Al₀.₂O₁.₃₈N₀.₃₅ and 4H-SiC(0001), with two interfaces", "formula": "Al7Hf29C120H24N15O58Si120", "method": "Quenched from the melt with the learned potential PET-MAD, and partly relaxed in r²SCAN with the channel's inner planes held. The barriers use this stack's line-up, HSE06 edges for the channel, and dielectric-dependent PBE0 edges for the vibrating glass. The channel is two mirrored halves, whose backs are capped with hydrogen and face each other across a gap.", "check_against_measurements": {"summary": "Barriers for holes were compared with 18 photoemission values from three groups, mostly of simple oxides on GaN. A change of insulator within one group's values was 0.63 eV off, against 1.03 eV for predicting no change, but among the metal oxides alone it was hardly better than predicting no change. Barriers for electrons failed the same check (1.6 eV off, no better than no change), and oxynitrides, the interface's own dipole and the other properties are unchecked.", "properties": {"barrier for holes": {"bar": "missed, with an error in a change of 0.63 eV, where 0.5 was allowed and predicting no change gives 1.03", "least_change_taken_as_resolved": "0.65 eV"}}, "failed": {"barrier for electrons": "an error in a change of 1.63 eV, against a bar of 0.50 and 1.60 for predicting no change"}}, "known_limit": "Against 12 measured cases on GaN and SiC, ten of this method's conduction edges were within about 0.8 eV, as often high as low. MgO's was about 3 eV too low, and that of an oxide of Al and Ti 1.5 eV too high. So a change in the barrier for electrons between insulators was no better than predicting none.", "caveats": ["By our own rule, a cell is partly crystallised if its cations' strongest Bragg peak is over half a perfect crystal's. Glassy ones have 0.15 to 0.4 of it, and some lie between.", "The hybrid's gaps of these glasses can miss those of real films by about 2 eV either way. Silica's is 9.9 eV against a measured 8.9 (Afanas'ev and Stesmans, 2000), and MgO's barriers on GaN are 2.3 eV for holes and 0.1 for electrons, against a measured 1.2 and 2.8 (Supardan and colleagues, 2019)."], "against_photoemission": "This very pair wasn't compared. In the check's HfO₂ on 4H-SiC, the insulator's conduction edge over the channel's valence edge is 0.23 eV above one group's measured value, and the barrier for holes is 0.57 eV above one group's measured value. Nitrogen moves the valence edge, and this design may miss by another amount.", "quench_ps": 13.8, "partly_crystallised": false, "strongest_bragg_peak_of_the_cations": 0.384, "barriers_ev": {"electrons": 0.854, "holes": 0.881}, "r2scan_gap_at_one_k_point_ev": 3.067, "largest_force_left_ev_angstrom": 0.087, "structure_from_learned_potential": {"lattice_angstrom": [[9.228, 5.328, 0.0], [-9.228, 5.328, 0.0], [0.0, 0.0, 43.467]], "sites_fractional": [["Si", 0.9967, 0.5028, 0.6318], ["Si", 0.1672, 0.8367, 0.6312], ["Si", 0.9965, 0.9963, 0.6329], ["Si", 0.1649, 0.3354, 0.6318], ["Si", 0.3302, 0.6681, 0.6308], ["Si", 0.3264, 0.1647, 0.6288], ["Si", 0.4984, 0.4974, 0.6303], ["Si", 0.6621, 0.8333, 0.631], ["Si", 0.4985, 0.0043, 0.6294], ["Si", 0.6678, 0.336, 0.6299], ["Si", 0.8303, 0.6669, 0.6304], ["Si", 0.8302, 0.1655, 0.6313], ["C", 0.1647, 0.6682, 0.6171], ["C", 0.3308, 0.0006, 0.6154], ["C", 0.1603, 0.1667, 0.6167], ["C", 0.3311, 0.5011, 0.6168], ["C", 0.4968, 0.8342, 0.6166], ["C", 0.4979, 0.3308, 0.6157], ["C", 0.6635, 0.6673, 0.6163], ["C", 0.8313, 0.9989, 0.6171], ["C", 0.6673, 0.1691, 0.616], ["C", 0.8321, 0.5014, 0.6157], ["C", 0.9996, 0.8338, 0.6168], ["C", 0.998, 0.3348, 0.6177], ["Si", 0.1661, 0.6669, 0.5729], ["Si", 0.3326, 0.9998, 0.5722], ["Si", 0.1648, 0.1666, 0.5728], ["Si", 0.3326, 0.5001, 0.5728], ["Si", 0.4994, 0.8331, 0.5726], ["Si", 0.4999, 0.3329, 0.5723], ["Si", 0.6662, 0.6671, 0.5727], ["Si", 0.8333, 0.9997, 0.5731], ["Si", 0.6672, 0.1673, 0.5725], ["Si", 0.8333, 0.5002, 0.5725], ["Si", 0.0001, 0.8337, 0.573], ["Si", 0.9996, 0.3335, 0.5732], ["C", 0.1667, 0.5, 0.5582], ["C", 0.3333, 0.8333, 0.5582], ["C", 0.1667, 1.0, 0.5582], ["C", 0.3333, 0.3333, 0.5582], ["C", 0.5, 0.6667, 0.5582], ["C", 0.5, 0.1667, 0.5582], ["C", 0.6667, 0.5, 0.5582], ["C", 0.8333, 0.8333, 0.5582], ["C", 0.6667, 1.0, 0.5582], ["C", 0.8333, 0.3333, 0.5582], ["C", 0.0, 0.6667, 0.5582], ["C", 0.0, 0.1667, 0.5582], ["Si", 0.1667, 0.5, 0.5146], ["Si", 0.3333, 0.8333, 0.5146], ["Si", 0.1667, 1.0, 0.5146], ["Si", 0.3333, 0.3333, 0.5146], ["Si", 0.5, 0.6667, 0.5146], ["Si", 0.5, 0.1667, 0.5146], ["Si", 0.6667, 0.5, 0.5146], ["Si", 0.8333, 0.8333, 0.5146], ["Si", 0.6667, 1.0, 0.5146], ["Si", 0.8333, 0.3333, 0.5146], ["Si", 0.0, 0.6667, 0.5146], ["Si", 0.0, 0.1667, 0.5146], ["C", 0.1667, 0.6667, 0.5001], ["C", 0.3333, 0.0, 0.5001], ["C", 0.1667, 0.1667, 0.5001], ["C", 0.3333, 0.5, 0.5001], ["C", 0.5, 0.8333, 0.5001], ["C", 0.5, 0.3333, 0.5001], ["C", 0.6667, 0.6667, 0.5001], ["C", 0.8333, 0.0, 0.5001], ["C", 0.6667, 0.1667, 0.5001], ["C", 0.8333, 0.5, 0.5001], ["C", 0.0, 0.8333, 0.5001], ["C", 0.0, 0.3333, 0.5001], ["Si", 0.1667, 0.6667, 0.4567], ["Si", 0.3333, 0.0, 0.4567], ["Si", 0.1667, 0.1667, 0.4567], ["Si", 0.3333, 0.5, 0.4567], ["Si", 0.5, 0.8333, 0.4567], ["Si", 0.5, 0.3333, 0.4567], ["Si", 0.6667, 0.6667, 0.4567], ["Si", 0.8333, 0.0, 0.4567], ["Si", 0.6667, 0.1667, 0.4567], ["Si", 0.8333, 0.5, 0.4567], ["Si", 0.0, 0.8333, 0.4567], ["Si", 0.0, 0.3333, 0.4567], ["C", 1.0, 0.5, 0.4423], ["C", 0.1667, 0.8333, 0.4423], ["C", 0.0, 0.0, 0.4423], ["C", 0.1667, 0.3333, 0.4423], ["C", 0.3333, 0.6667, 0.4423], ["C", 0.3333, 0.1667, 0.4423], ["C", 0.5, 0.5, 0.4423], ["C", 0.6667, 0.8333, 0.4423], ["C", 0.5, 1.0, 0.4423], ["C", 0.6667, 0.3333, 0.4423], ["C", 0.8333, 0.6667, 0.4423], ["C", 0.8333, 0.1667, 0.4423], ["Si", 1.0, 0.5, 0.3988], ["Si", 0.1667, 0.8333, 0.3988], ["Si", 0.0, 0.0, 0.3988], ["Si", 0.1667, 0.3333, 0.3988], ["Si", 0.3333, 0.6667, 0.3988], ["Si", 0.3333, 0.1667, 0.3988], ["Si", 0.5, 0.5, 0.3988], ["Si", 0.6667, 0.8333, 0.3988], ["Si", 0.5, 1.0, 0.3988], ["Si", 0.6667, 0.3333, 0.3988], ["Si", 0.8333, 0.6667, 0.3988], ["Si", 0.8333, 0.1667, 0.3988], ["C", 0.1667, 0.6667, 0.3842], ["C", 0.3333, 0.0, 0.3842], ["C", 0.1667, 0.1667, 0.3842], ["C", 0.3333, 0.5, 0.3842], ["C", 0.5, 0.8333, 0.3842], ["C", 0.5, 0.3333, 0.3842], ["C", 0.6667, 0.6667, 0.3842], ["C", 0.8333, 0.0, 0.3842], ["C", 0.6667, 0.1667, 0.3842], ["C", 0.8333, 0.5, 0.3842], ["C", 0.0, 0.8333, 0.3842], ["C", 0.0, 0.3333, 0.3842], ["H", 0.1667, 0.6667, 0.3596], ["H", 0.3333, 0.0, 0.3596], ["H", 0.1667, 0.1667, 0.3596], ["H", 0.3333, 0.5, 0.3596], ["H", 0.5, 0.8333, 0.3596], ["H", 0.5, 0.3333, 0.3596], ["H", 0.6667, 0.6667, 0.3596], ["H", 0.8333, 0.0, 0.3596], ["H", 0.6667, 0.1667, 0.3596], ["H", 0.8333, 0.5, 0.3596], ["H", 0.0, 0.8333, 0.3596], ["H", 0.0, 0.3333, 0.3596], ["Si", 0.0024, 0.5062, 0.9989], ["Si", 0.1713, 0.8356, 0.0004], ["Si", 0.0102, 0.0034, 0.0023], ["Si", 0.1724, 0.3395, 0.9992], ["Si", 0.3407, 0.6712, 0.9991], ["Si", 0.3376, 0.1689, 0.0007], ["Si", 0.5036, 0.501, 0.9991], ["Si", 0.6735, 0.8377, 0.9997], ["Si", 0.5088, 0.0027, 0.9989], ["Si", 0.6712, 0.3375, 0.9989], ["Si", 0.8361, 0.6695, 1.0], ["Si", 0.8385, 0.1726, 0.0003], ["C", 0.1721, 0.6696, 0.0135], ["C", 0.3392, 0.0019, 0.0136], ["C", 0.1729, 0.1722, 0.0148], ["C", 0.3384, 0.5045, 0.0138], ["C", 0.5058, 0.8364, 0.014], ["C", 0.5035, 0.3347, 0.0142], ["C", 0.6694, 0.6695, 0.0138], ["C", 0.8407, 0.0045, 0.0139], ["C", 0.6708, 0.17, 0.0142], ["C", 0.8361, 0.5029, 0.0144], ["C", 0.0048, 0.8346, 0.0149], ["C", 0.0044, 0.3392, 0.0135], ["Si", 0.1675, 0.6669, 0.0576], ["Si", 0.3347, 0.0003, 0.0578], ["Si", 0.168, 0.1681, 0.0583], ["Si", 0.3343, 0.501, 0.0575], ["Si", 0.5008, 0.8336, 0.0577], ["Si", 0.5007, 0.3336, 0.0578], ["Si", 0.6667, 0.6668, 0.0576], ["Si", 0.8344, 0.0007, 0.0579], ["Si", 0.6671, 0.1674, 0.0577], ["Si", 0.8336, 0.5001, 0.0577], ["Si", 0.0006, 0.833, 0.0583], ["Si", 0.0006, 0.3347, 0.0575], ["C", 0.1667, 0.5, 0.0723], ["C", 0.3333, 0.8333, 0.0723], ["C", 0.1667, 1.0, 0.0723], ["C", 0.3333, 0.3333, 0.0723], ["C", 0.5, 0.6667, 0.0723], ["C", 0.5, 0.1667, 0.0723], ["C", 0.6667, 0.5, 0.0723], ["C", 0.8333, 0.8333, 0.0723], ["C", 0.6667, 1.0, 0.0723], ["C", 0.8333, 0.3333, 0.0723], ["C", 0.0, 0.6667, 0.0723], ["C", 0.0, 0.1667, 0.0723], ["Si", 0.1667, 0.5, 0.1159], ["Si", 0.3333, 0.8333, 0.1159], ["Si", 0.1667, 1.0, 0.1159], ["Si", 0.3333, 0.3333, 0.1159], ["Si", 0.5, 0.6667, 0.1159], ["Si", 0.5, 0.1667, 0.1159], ["Si", 0.6667, 0.5, 0.1159], ["Si", 0.8333, 0.8333, 0.1159], ["Si", 0.6667, 1.0, 0.1159], ["Si", 0.8333, 0.3333, 0.1159], ["Si", 0.0, 0.6667, 0.1159], ["Si", 0.0, 0.1667, 0.1159], ["C", 0.1667, 0.6667, 0.1304], ["C", 0.3333, 0.0, 0.1304], ["C", 0.1667, 0.1667, 0.1304], ["C", 0.3333, 0.5, 0.1304], ["C", 0.5, 0.8333, 0.1304], ["C", 0.5, 0.3333, 0.1304], ["C", 0.6667, 0.6667, 0.1304], ["C", 0.8333, 0.0, 0.1304], ["C", 0.6667, 0.1667, 0.1304], ["C", 0.8333, 0.5, 0.1304], ["C", 0.0, 0.8333, 0.1304], ["C", 0.0, 0.3333, 0.1304], ["Si", 0.1667, 0.6667, 0.1738], ["Si", 0.3333, 0.0, 0.1738], ["Si", 0.1667, 0.1667, 0.1738], ["Si", 0.3333, 0.5, 0.1738], ["Si", 0.5, 0.8333, 0.1738], ["Si", 0.5, 0.3333, 0.1738], ["Si", 0.6667, 0.6667, 0.1738], ["Si", 0.8333, 0.0, 0.1738], ["Si", 0.6667, 0.1667, 0.1738], ["Si", 0.8333, 0.5, 0.1738], ["Si", 0.0, 0.8333, 0.1738], ["Si", 0.0, 0.3333, 0.1738], ["C", 1.0, 0.5, 0.1881], ["C", 0.1667, 0.8333, 0.1881], ["C", 0.0, 0.0, 0.1881], ["C", 0.1667, 0.3333, 0.1881], ["C", 0.3333, 0.6667, 0.1881], ["C", 0.3333, 0.1667, 0.1881], ["C", 0.5, 0.5, 0.1881], ["C", 0.6667, 0.8333, 0.1881], ["C", 0.5, 1.0, 0.1881], ["C", 0.6667, 0.3333, 0.1881], ["C", 0.8333, 0.6667, 0.1881], ["C", 0.8333, 0.1667, 0.1881], ["Si", 1.0, 0.5, 0.2317], ["Si", 0.1667, 0.8333, 0.2317], ["Si", 0.0, 0.0, 0.2317], ["Si", 0.1667, 0.3333, 0.2317], ["Si", 0.3333, 0.6667, 0.2317], ["Si", 0.3333, 0.1667, 0.2317], ["Si", 0.5, 0.5, 0.2317], ["Si", 0.6667, 0.8333, 0.2317], ["Si", 0.5, 1.0, 0.2317], ["Si", 0.6667, 0.3333, 0.2317], ["Si", 0.8333, 0.6667, 0.2317], ["Si", 0.8333, 0.1667, 0.2317], ["C", 0.1667, 0.6667, 0.2462], ["C", 0.3333, 0.0, 0.2462], ["C", 0.1667, 0.1667, 0.2462], ["C", 0.3333, 0.5, 0.2462], ["C", 0.5, 0.8333, 0.2462], ["C", 0.5, 0.3333, 0.2462], ["C", 0.6667, 0.6667, 0.2462], ["C", 0.8333, 0.0, 0.2462], ["C", 0.6667, 0.1667, 0.2462], ["C", 0.8333, 0.5, 0.2462], ["C", 0.0, 0.8333, 0.2462], ["C", 0.0, 0.3333, 0.2462], ["H", 0.1667, 0.6667, 0.2708], ["H", 0.3333, 0.0, 0.2708], ["H", 0.1667, 0.1667, 0.2708], ["H", 0.3333, 0.5, 0.2708], ["H", 0.5, 0.8333, 0.2708], ["H", 0.5, 0.3333, 0.2708], ["H", 0.6667, 0.6667, 0.2708], ["H", 0.8333, 0.0, 0.2708], ["H", 0.6667, 0.1667, 0.2708], ["H", 0.8333, 0.5, 0.2708], ["H", 0.0, 0.8333, 0.2708], ["H", 0.0, 0.3333, 0.2708], ["O", 0.0622, 0.332, 0.8532], ["O", 0.5012, 0.1177, 0.7878], ["O", 0.9618, 0.548, 0.7836], ["Al", 0.9687, 0.1918, 0.822], ["Hf", 0.8125, 0.8209, 0.6963], ["Hf", 0.6155, 0.9989, 0.7009], ["N", 0.9414, 0.0522, 0.7826], ["N", 0.4192, 0.8692, 0.7273], ["Hf", 0.6713, 0.1774, 0.9322], ["Al", 0.6545, 0.329, 0.8741], ["Hf", 0.2223, 0.7356, 0.704], ["O", 0.3751, 0.902, 0.8366], ["O", 0.349, 0.686, 0.9606], ["O", 0.703, 0.0047, 0.9101], ["N", 0.4869, 0.4773, 0.6689], ["O", 0.6529, 0.4764, 0.9035], ["O", 0.3712, 0.5223, 0.8425], ["O", 0.9911, 0.5139, 0.6695], ["N", 0.3597, 0.8453, 0.9064], ["Hf", 0.5524, 0.4956, 0.7566], ["Hf", 0.1421, 0.1371, 0.8755], ["N", 0.1156, 0.3487, 0.7952], ["N", 0.8246, 0.6675, 0.6696], ["Al", 0.1763, 0.9975, 0.9425], ["Al", 0.2498, 0.7524, 0.8154], ["Hf", 0.1481, 0.2027, 0.7661], ["O", 0.5049, 0.0158, 0.6666], ["O", 0.1769, 0.3437, 0.9623], ["O", 0.2027, 0.825, 0.7831], ["O", 0.8359, 0.1697, 0.9621], ["N", 0.518, 0.1848, 0.9053], ["O", 0.5391, 0.6583, 0.7249], ["Hf", 0.7696, 0.5559, 0.8212], ["Hf", 0.8345, 0.5341, 0.9318], ["Hf", 0.4736, 0.3284, 0.9316], ["O", 0.8258, 0.1562, 0.6695], ["O", 0.2563, 0.5807, 0.7305], ["N", 0.0011, 0.287, 0.7378], ["Hf", 0.9955, 0.1783, 0.6984], ["Al", 0.2049, 0.4743, 0.8274], ["O", 0.5263, 0.0024, 0.961], ["O", 0.6845, 0.8543, 0.9618], ["O", 0.1728, 0.8452, 0.9616], ["O", 0.1841, 0.852, 0.6696], ["N", 0.6272, 0.9316, 0.7783], ["Hf", 0.8394, 0.5283, 0.6977], ["O", 0.5734, 0.1688, 0.849], ["O", 0.0293, 0.0033, 0.9638], ["O", 0.1446, 0.6026, 0.8398], ["Hf", 0.4347, 0.2455, 0.8106], ["O", 0.1599, 0.5021, 0.9089], ["O", 0.607, 0.6751, 0.7822], ["O", 0.3781, 0.3751, 0.7249], ["O", 0.6537, 0.902, 0.8376], ["Hf", 0.002, 0.7317, 0.7617], ["O", 0.3122, 0.1552, 0.6666], ["Hf", 0.8055, 0.1252, 0.7612], ["O", 0.124, 0.119, 0.722], ["O", 0.0036, 0.5285, 0.9612], ["N", 0.3367, 0.3566, 0.9012], ["Hf", 0.514, 0.8215, 0.9283], ["Hf", 0.1784, 0.6866, 0.9291], ["O", 0.4993, 0.4846, 0.962], ["O", 0.562, 0.714, 0.8966], ["Hf", 0.4965, 0.5233, 0.8734], ["O", 0.6584, 0.8387, 0.6695], ["O", 0.0243, 0.5989, 0.7265], ["O", 0.0404, 0.1867, 0.9121], ["Hf", 0.0034, 0.4778, 0.8752], ["Hf", 0.4687, 0.744, 0.7597], ["O", 0.1543, 0.8761, 0.7268], ["O", 0.3809, 0.368, 0.7838], ["O", 0.3255, 0.1561, 0.9618], ["O", 0.8132, 0.3392, 0.9025], ["Hf", 0.7687, 0.8744, 0.8726], ["O", 0.3011, 0.6466, 0.791], ["N", 0.1949, 0.0131, 0.9015], ["O", 0.2553, 0.1002, 0.7798], ["O", 0.3748, 0.1186, 0.7176], ["O", 0.674, 0.3472, 0.6686], ["O", 0.6517, 0.4284, 0.7241], ["O", 0.8248, 0.4499, 0.8505], ["Hf", 0.7729, 0.8657, 0.8029], ["O", 0.5663, 0.4067, 0.8463], ["O", 0.8453, 0.7092, 0.7305], ["N", 0.9968, 0.9866, 0.6735], ["O", 0.6427, 0.4246, 0.7891], ["Al", 0.1877, 0.3625, 0.9227], ["O", 0.2978, 0.1473, 0.8463], ["Hf", 0.0899, 0.4769, 0.7626], ["Hf", 0.3647, 0.5184, 0.6969], ["Hf", 0.5902, 0.0339, 0.8191], ["O", 0.68, 0.1563, 0.7295], ["O", 0.8047, 0.1891, 0.8075], ["Hf", 0.8789, 0.0234, 0.9367], ["O", 0.8384, 0.6713, 0.9626], ["O", 0.8764, 0.8789, 0.9096], ["O", 0.7262, 0.6969, 0.8467], ["O", 0.8013, 0.994, 0.7194], ["O", 0.1639, 0.341, 0.671], ["O", 0.3225, 0.666, 0.6699], ["N", 0.6723, 0.3384, 0.9591], ["Al", 0.1839, 0.0186, 0.6961], ["Hf", 0.3676, 0.0122, 0.879], ["N", 0.0062, 0.6379, 0.9027], ["Hf", 0.3508, 0.0034, 0.755], ["Hf", 0.4879, 0.3071, 0.694], ["N", 0.946, 0.0333, 0.8483], ["O", 0.8852, 0.7485, 0.7968]]}, "structure_after_r2scan": {"lattice_angstrom": [[9.228, 5.328, 0.0], [-9.228, 5.328, 0.0], [0.0, 0.0, 43.467]], "sites_fractional": [["Si", 0.996, 0.5017, 0.6318], ["Si", 0.1665, 0.8344, 0.631], ["Si", 0.9949, 0.9936, 0.6327], ["Si", 0.1629, 0.3326, 0.6317], ["Si", 0.329, 0.6656, 0.6308], ["Si", 0.325, 0.162, 0.6287], ["Si", 0.4967, 0.4945, 0.6307], ["Si", 0.6609, 0.8308, 0.6307], ["Si", 0.4976, 0.0021, 0.6295], ["Si", 0.6665, 0.3335, 0.6299], ["Si", 0.8291, 0.6647, 0.6303], ["Si", 0.829, 0.1632, 0.6312], ["C", 0.1641, 0.6664, 0.6169], ["C", 0.3302, 0.9987, 0.6153], ["C", 0.1595, 0.1648, 0.6166], ["C", 0.3298, 0.4988, 0.6169], ["C", 0.4957, 0.8322, 0.6166], ["C", 0.4967, 0.3284, 0.6158], ["C", 0.6621, 0.665, 0.6162], ["C", 0.83, 0.9969, 0.6168], ["C", 0.6661, 0.167, 0.616], ["C", 0.8311, 0.4993, 0.6157], ["C", 0.9988, 0.8316, 0.6166], ["C", 0.9967, 0.3333, 0.6177], ["Si", 0.166, 0.6666, 0.5729], ["Si", 0.3326, 0.9995, 0.5722], ["Si", 0.1646, 0.1662, 0.5729], ["Si", 0.3324, 0.4997, 0.573], ["Si", 0.4992, 0.8328, 0.5727], ["Si", 0.4997, 0.3323, 0.5724], ["Si", 0.6658, 0.6665, 0.5728], ["Si", 0.8331, 0.9993, 0.5731], ["Si", 0.6669, 0.167, 0.5726], ["Si", 0.8331, 0.4998, 0.5725], ["Si", 0.9999, 0.8333, 0.573], ["Si", 0.9994, 0.3334, 0.5733], ["C", 0.1667, 0.5, 0.5582], ["C", 0.3333, 0.8333, 0.5582], ["C", 0.1667, 1.0, 0.5582], ["C", 0.3333, 0.3333, 0.5582], ["C", 0.5, 0.6667, 0.5582], ["C", 0.5, 0.1667, 0.5582], ["C", 0.6667, 0.5, 0.5582], ["C", 0.8333, 0.8333, 0.5582], ["C", 0.6667, 1.0, 0.5582], ["C", 0.8333, 0.3333, 0.5582], ["C", 0.0, 0.6667, 0.5582], ["C", 0.0, 0.1667, 0.5582], ["Si", 0.1667, 0.5, 0.5146], ["Si", 0.3333, 0.8333, 0.5146], ["Si", 0.1667, 1.0, 0.5146], ["Si", 0.3333, 0.3333, 0.5146], ["Si", 0.5, 0.6667, 0.5146], ["Si", 0.5, 0.1667, 0.5146], ["Si", 0.6667, 0.5, 0.5146], ["Si", 0.8333, 0.8333, 0.5146], ["Si", 0.6667, 1.0, 0.5146], ["Si", 0.8333, 0.3333, 0.5146], ["Si", 0.0, 0.6667, 0.5146], ["Si", 0.0, 0.1667, 0.5146], ["C", 0.1667, 0.6667, 0.5001], ["C", 0.3333, 0.0, 0.5001], ["C", 0.1667, 0.1667, 0.5001], ["C", 0.3333, 0.5, 0.5001], ["C", 0.5, 0.8333, 0.5001], ["C", 0.5, 0.3333, 0.5001], ["C", 0.6667, 0.6667, 0.5001], ["C", 0.8333, 0.0, 0.5001], ["C", 0.6667, 0.1667, 0.5001], ["C", 0.8333, 0.5, 0.5001], ["C", 0.0, 0.8333, 0.5001], ["C", 0.0, 0.3333, 0.5001], ["Si", 0.1667, 0.6667, 0.4567], ["Si", 0.3333, 0.0, 0.4567], ["Si", 0.1667, 0.1667, 0.4567], ["Si", 0.3333, 0.5, 0.4567], ["Si", 0.5, 0.8333, 0.4567], ["Si", 0.5, 0.3333, 0.4567], ["Si", 0.6667, 0.6667, 0.4567], ["Si", 0.8333, 0.0, 0.4567], ["Si", 0.6667, 0.1667, 0.4567], ["Si", 0.8333, 0.5, 0.4567], ["Si", 0.0, 0.8333, 0.4567], ["Si", 0.0, 0.3333, 0.4567], ["C", 1.0, 0.5, 0.4423], ["C", 0.1667, 0.8333, 0.4423], ["C", 0.0, 0.0, 0.4423], ["C", 0.1667, 0.3333, 0.4423], ["C", 0.3333, 0.6667, 0.4423], ["C", 0.3333, 0.1667, 0.4423], ["C", 0.5, 0.5, 0.4423], ["C", 0.6667, 0.8333, 0.4423], ["C", 0.5, 1.0, 0.4423], ["C", 0.6667, 0.3333, 0.4423], ["C", 0.8333, 0.6667, 0.4423], ["C", 0.8333, 0.1667, 0.4423], ["Si", 1.0, 0.5, 0.3988], ["Si", 0.1667, 0.8333, 0.3988], ["Si", 0.0, 0.0, 0.3988], ["Si", 0.1667, 0.3333, 0.3988], ["Si", 0.3333, 0.6667, 0.3988], ["Si", 0.3333, 0.1667, 0.3988], ["Si", 0.5, 0.5, 0.3988], ["Si", 0.6667, 0.8333, 0.3988], ["Si", 0.5, 1.0, 0.3988], ["Si", 0.6667, 0.3333, 0.3988], ["Si", 0.8333, 0.6667, 0.3988], ["Si", 0.8333, 0.1667, 0.3988], ["C", 0.1667, 0.6667, 0.3842], ["C", 0.3333, 0.0, 0.3842], ["C", 0.1667, 0.1667, 0.3842], ["C", 0.3333, 0.5, 0.3842], ["C", 0.5, 0.8333, 0.3842], ["C", 0.5, 0.3333, 0.3842], ["C", 0.6667, 0.6667, 0.3842], ["C", 0.8333, 0.0, 0.3842], ["C", 0.6667, 0.1667, 0.3842], ["C", 0.8333, 0.5, 0.3842], ["C", 0.0, 0.8333, 0.3842], ["C", 0.0, 0.3333, 0.3842], ["H", 0.1667, 0.6667, 0.3596], ["H", 0.3333, 0.0, 0.3596], ["H", 0.1667, 0.1667, 0.3596], ["H", 0.3333, 0.5, 0.3596], ["H", 0.5, 0.8333, 0.3596], ["H", 0.5, 0.3333, 0.3596], ["H", 0.6667, 0.6667, 0.3596], ["H", 0.8333, 0.0, 0.3596], ["H", 0.6667, 0.1667, 0.3596], ["H", 0.8333, 0.5, 0.3596], ["H", 0.0, 0.8333, 0.3596], ["H", 0.0, 0.3333, 0.3596], ["Si", 0.0006, 0.504, 0.9989], ["Si", 0.1692, 0.8334, 0.0004], ["Si", 0.0077, 0.0011, 0.0022], ["Si", 0.1706, 0.3372, 0.9991], ["Si", 0.3384, 0.6685, 0.9991], ["Si", 0.3351, 0.1663, 0.0008], ["Si", 0.5016, 0.4983, 0.999], ["Si", 0.6711, 0.8348, 0.9997], ["Si", 0.5064, 0.0001, 0.999], ["Si", 0.6692, 0.3348, 0.9987], ["Si", 0.8342, 0.6672, 0.9998], ["Si", 0.8369, 0.1703, 0.0001], ["C", 0.1704, 0.6677, 0.0135], ["C", 0.3374, 0.9999, 0.0137], ["C", 0.1707, 0.1699, 0.0148], ["C", 0.3368, 0.5023, 0.0138], ["C", 0.5038, 0.834, 0.0141], ["C", 0.5016, 0.3324, 0.0141], ["C", 0.6677, 0.667, 0.0138], ["C", 0.8388, 0.0023, 0.0139], ["C", 0.6693, 0.1679, 0.0141], ["C", 0.8345, 0.501, 0.0144], ["C", 0.0028, 0.8327, 0.0149], ["C", 0.003, 0.3372, 0.0134], ["Si", 0.1672, 0.6666, 0.0575], ["Si", 0.3344, 0.9999, 0.0577], ["Si", 0.1676, 0.1678, 0.0581], ["Si", 0.3341, 0.5006, 0.0574], ["Si", 0.5005, 0.8331, 0.0576], ["Si", 0.5003, 0.333, 0.0576], ["Si", 0.6663, 0.6663, 0.0575], ["Si", 0.8341, 0.0004, 0.0578], ["Si", 0.6669, 0.167, 0.0576], ["Si", 0.8332, 0.4997, 0.0576], ["Si", 0.0002, 0.8326, 0.0582], ["Si", 0.0003, 0.3343, 0.0574], ["C", 0.1667, 0.5, 0.0723], ["C", 0.3333, 0.8333, 0.0723], ["C", 0.1667, 1.0, 0.0723], ["C", 0.3333, 0.3333, 0.0723], ["C", 0.5, 0.6667, 0.0723], ["C", 0.5, 0.1667, 0.0723], ["C", 0.6667, 0.5, 0.0723], ["C", 0.8333, 0.8333, 0.0723], ["C", 0.6667, 1.0, 0.0723], ["C", 0.8333, 0.3333, 0.0723], ["C", 0.0, 0.6667, 0.0723], ["C", 0.0, 0.1667, 0.0723], ["Si", 0.1667, 0.5, 0.1159], ["Si", 0.3333, 0.8333, 0.1159], ["Si", 0.1667, 1.0, 0.1159], ["Si", 0.3333, 0.3333, 0.1159], ["Si", 0.5, 0.6667, 0.1159], ["Si", 0.5, 0.1667, 0.1159], ["Si", 0.6667, 0.5, 0.1159], ["Si", 0.8333, 0.8333, 0.1159], ["Si", 0.6667, 1.0, 0.1159], ["Si", 0.8333, 0.3333, 0.1159], ["Si", 0.0, 0.6667, 0.1159], ["Si", 0.0, 0.1667, 0.1159], ["C", 0.1667, 0.6667, 0.1304], ["C", 0.3333, 0.0, 0.1304], ["C", 0.1667, 0.1667, 0.1304], ["C", 0.3333, 0.5, 0.1304], ["C", 0.5, 0.8333, 0.1304], ["C", 0.5, 0.3333, 0.1304], ["C", 0.6667, 0.6667, 0.1304], ["C", 0.8333, 0.0, 0.1304], ["C", 0.6667, 0.1667, 0.1304], ["C", 0.8333, 0.5, 0.1304], ["C", 0.0, 0.8333, 0.1304], ["C", 0.0, 0.3333, 0.1304], ["Si", 0.1667, 0.6667, 0.1738], ["Si", 0.3333, 0.0, 0.1738], ["Si", 0.1667, 0.1667, 0.1738], ["Si", 0.3333, 0.5, 0.1738], ["Si", 0.5, 0.8333, 0.1738], ["Si", 0.5, 0.3333, 0.1738], ["Si", 0.6667, 0.6667, 0.1738], ["Si", 0.8333, 0.0, 0.1738], ["Si", 0.6667, 0.1667, 0.1738], ["Si", 0.8333, 0.5, 0.1738], ["Si", 0.0, 0.8333, 0.1738], ["Si", 0.0, 0.3333, 0.1738], ["C", 1.0, 0.5, 0.1881], ["C", 0.1667, 0.8333, 0.1881], ["C", 0.0, 0.0, 0.1881], ["C", 0.1667, 0.3333, 0.1881], ["C", 0.3333, 0.6667, 0.1881], ["C", 0.3333, 0.1667, 0.1881], ["C", 0.5, 0.5, 0.1881], ["C", 0.6667, 0.8333, 0.1881], ["C", 0.5, 1.0, 0.1881], ["C", 0.6667, 0.3333, 0.1881], ["C", 0.8333, 0.6667, 0.1881], ["C", 0.8333, 0.1667, 0.1881], ["Si", 1.0, 0.5, 0.2317], ["Si", 0.1667, 0.8333, 0.2317], ["Si", 0.0, 0.0, 0.2317], ["Si", 0.1667, 0.3333, 0.2317], ["Si", 0.3333, 0.6667, 0.2317], ["Si", 0.3333, 0.1667, 0.2317], ["Si", 0.5, 0.5, 0.2317], ["Si", 0.6667, 0.8333, 0.2317], ["Si", 0.5, 1.0, 0.2317], ["Si", 0.6667, 0.3333, 0.2317], ["Si", 0.8333, 0.6667, 0.2317], ["Si", 0.8333, 0.1667, 0.2317], ["C", 0.1667, 0.6667, 0.2462], ["C", 0.3333, 0.0, 0.2462], ["C", 0.1667, 0.1667, 0.2462], ["C", 0.3333, 0.5, 0.2462], ["C", 0.5, 0.8333, 0.2462], ["C", 0.5, 0.3333, 0.2462], ["C", 0.6667, 0.6667, 0.2462], ["C", 0.8333, 0.0, 0.2462], ["C", 0.6667, 0.1667, 0.2462], ["C", 0.8333, 0.5, 0.2462], ["C", 0.0, 0.8333, 0.2462], ["C", 0.0, 0.3333, 0.2462], ["H", 0.1667, 0.6667, 0.2708], ["H", 0.3333, 0.0, 0.2708], ["H", 0.1667, 0.1667, 0.2708], ["H", 0.3333, 0.5, 0.2708], ["H", 0.5, 0.8333, 0.2708], ["H", 0.5, 0.3333, 0.2708], ["H", 0.6667, 0.6667, 0.2708], ["H", 0.8333, 0.0, 0.2708], ["H", 0.6667, 0.1667, 0.2708], ["H", 0.8333, 0.5, 0.2708], ["H", 0.0, 0.8333, 0.2708], ["H", 0.0, 0.3333, 0.2708], ["O", 0.0527, 0.321, 0.8534], ["O", 0.4904, 0.1036, 0.7878], ["O", 0.9489, 0.535, 0.7837], ["Al", 0.959, 0.1814, 0.8222], ["Hf", 0.8101, 0.816, 0.6963], ["Hf", 0.603, 0.9818, 0.7011], ["N", 0.9283, 0.0361, 0.7821], ["N", 0.4072, 0.8537, 0.7272], ["Hf", 0.6659, 0.1711, 0.9321], ["Al", 0.6465, 0.3209, 0.8741], ["Hf", 0.21, 0.722, 0.7035], ["O", 0.3646, 0.8908, 0.8366], ["O", 0.3452, 0.6817, 0.9607], ["O", 0.697, 0.9981, 0.9104], ["N", 0.4834, 0.4703, 0.6691], ["O", 0.6458, 0.4682, 0.9032], ["O", 0.3606, 0.514, 0.843], ["O", 0.9927, 0.5177, 0.6696], ["N", 0.3555, 0.8397, 0.9067], ["Hf", 0.5435, 0.4819, 0.7568], ["Hf", 0.13, 0.1251, 0.8755], ["N", 0.1047, 0.3351, 0.7954], ["N", 0.8214, 0.6635, 0.6695], ["Al", 0.1716, 0.9927, 0.943], ["Al", 0.24, 0.7404, 0.8155], ["Hf", 0.1355, 0.1865, 0.7664], ["O", 0.5024, 0.0119, 0.6667], ["O", 0.1747, 0.3398, 0.9623], ["O", 0.1943, 0.8113, 0.7827], ["O", 0.8335, 0.1658, 0.962], ["N", 0.5128, 0.1788, 0.9052], ["O", 0.5313, 0.6496, 0.7251], ["Hf", 0.7599, 0.5426, 0.8209], ["Hf", 0.8271, 0.5276, 0.9319], ["Hf", 0.4663, 0.322, 0.9316], ["O", 0.8255, 0.1533, 0.6692], ["O", 0.246, 0.5666, 0.7306], ["N", 0.9898, 0.2754, 0.738], ["Hf", 0.99, 0.172, 0.6982], ["Al", 0.1947, 0.4638, 0.8273], ["O", 0.5228, 0.9982, 0.9611], ["O", 0.6815, 0.8497, 0.9619], ["O", 0.1696, 0.8412, 0.9617], ["O", 0.1816, 0.8475, 0.6694], ["N", 0.6158, 0.9176, 0.7786], ["Hf", 0.8335, 0.5231, 0.6977], ["O", 0.5642, 0.16, 0.8489], ["O", 0.0249, 0.0001, 0.9638], ["O", 0.1327, 0.5912, 0.8397], ["Hf", 0.4254, 0.2322, 0.8106], ["O", 0.1537, 0.4957, 0.9091], ["O", 0.5956, 0.6602, 0.7823], ["O", 0.3738, 0.3659, 0.7241], ["O", 0.6459, 0.8942, 0.8384], ["Hf", 0.9934, 0.7211, 0.7621], ["O", 0.3087, 0.1497, 0.6664], ["Hf", 0.7941, 0.1119, 0.7611], ["O", 0.1169, 0.1102, 0.722], ["O", 0.9999, 0.5254, 0.9613], ["N", 0.3317, 0.3521, 0.9015], ["Hf", 0.5093, 0.8148, 0.9285], ["Hf", 0.1717, 0.6803, 0.9292], ["O", 0.4969, 0.4803, 0.9619], ["O", 0.5564, 0.7058, 0.8968], ["Hf", 0.4892, 0.5159, 0.8729], ["O", 0.6558, 0.8322, 0.6692], ["O", 0.0155, 0.5877, 0.7271], ["O", 0.0351, 0.1819, 0.9122], ["Hf", 0.9952, 0.4673, 0.8756], ["Hf", 0.4576, 0.7291, 0.7602], ["O", 0.146, 0.8653, 0.7264], ["O", 0.3707, 0.3532, 0.7835], ["O", 0.3215, 0.1516, 0.962], ["O", 0.8077, 0.3316, 0.9027], ["Hf", 0.7601, 0.863, 0.8725], ["O", 0.2902, 0.6324, 0.7916], ["N", 0.1896, 0.0069, 0.9019], ["O", 0.2443, 0.0852, 0.7797], ["O", 0.3671, 0.1084, 0.7174], ["O", 0.6722, 0.3439, 0.6684], ["O", 0.6468, 0.4192, 0.7243], ["O", 0.8161, 0.4403, 0.8507], ["Hf", 0.7615, 0.8527, 0.803], ["O", 0.5567, 0.3964, 0.8461], ["O", 0.8399, 0.6999, 0.7299], ["N", 0.9929, 0.9826, 0.6731], ["O", 0.6317, 0.4094, 0.789], ["Al", 0.182, 0.3566, 0.9228], ["O", 0.2864, 0.1382, 0.8462], ["Hf", 0.0786, 0.4643, 0.7627], ["Hf", 0.3592, 0.5106, 0.6969], ["Hf", 0.5801, 0.0226, 0.8195], ["O", 0.664, 0.1386, 0.7297], ["O", 0.7941, 0.1752, 0.8076], ["Hf", 0.8734, 0.0175, 0.9365], ["O", 0.8351, 0.6674, 0.9625], ["O", 0.8769, 0.8782, 0.9087], ["O", 0.7168, 0.6855, 0.8466], ["O", 0.7944, 0.9858, 0.7193], ["O", 0.159, 0.3344, 0.6709], ["O", 0.3194, 0.6599, 0.6697], ["N", 0.6684, 0.3333, 0.959], ["Al", 0.1802, 0.0118, 0.696], ["Hf", 0.3605, 0.0042, 0.8795], ["N", 0.9996, 0.6303, 0.9027], ["Hf", 0.3428, 0.9916, 0.7545], ["Hf", 0.4839, 0.2987, 0.694], ["N", 0.9368, 0.0224, 0.8478], ["O", 0.8738, 0.7352, 0.7966]]}, "definitions": "The barrier for holes is the channel's valence edge less the insulator's, and that for electrons is the insulator's conduction edge less the channel's. By our own rule, the glass's valence edge passes over one filled level for every 20 anions, which in oxides usually puts it 0.2 to 0.7 eV under the highest, and with nitrogen can put it further. Its conduction edge passes over up to as many empty levels that are spread over fewer than ten atoms.", "run_times": ["r²SCAN and HSE06 on the channel's crystal (8 atoms): 8 s on 16 vCPUs (Intel Xeon).", "melt, quench and vibrations of the glass with PET-MAD, 6 runs (109 atoms): 2,021 to 3,197 s each on 4 vCPUs (AMD EPYC).", "r²SCAN relaxation of the glass in the DFT code, 6 runs (109 atoms): 165 to 440 s each on 16 vCPUs (AMD EPYC).", "levels of the glass in the DFT code, once with HSE06 and twice with dielectric-dependent PBE0, 6 runs (109 atoms): 573 to 859 s each on 16 vCPUs (AMD EPYC, Intel Xeon).", "melt and quench of the insulator on the channel with PET-MAD, 10 runs (277 atoms): 1,428 to 2,569 s each on 16 vCPUs (AMD EPYC).", "r²SCAN relaxation of the stack in the DFT code, 10 runs (373 atoms): 226 to 657 s each on 16 vCPUs (AMD EPYC, Intel Xeon)."]}